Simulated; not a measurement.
{"formula": "BiSb2", "space_group": "Cm", "property": "electric field gradients and quadrupole couplings", "method": {"name": "r²SCAN+rVV10", "program": "dft", "known_error": "In our tests on 74 crystals, 83 quadrupole couplings of various elements lay typically 10% from the measured ones, and within 25% four times in five, though small ones can be far off."}, "notes": ["The gradients are for atoms at rest. Vzz is the tensor's principal value of largest size. A coupling is the size of eQVzz/h, for the isotope's tabulated quadrupole moment Q (Stone, IAEA, INDC(NDS)-0833, 2021, and for Bi arXiv:2503.19488). A site's number counts its element's sites in the structure's order. The gradients are calculated with harder PAW data than usual, which can change the gradients at elements other than Bi by about a tenth.", "Spin–orbit coupling is left out, which can move the gradients at and beside Bi and Sb. In our tests it moved some heavy elements' by next to nothing, and Bi's in Bi₂Se₃ by over half."], "caution": "Some of these results are doubtful; see the notes after them.", "values": {"sites": {"Bi1": {"Vzz_1e21_V_per_m2": -6.06, "asymmetry": 0.41, "Vzz_axis": "at 60° to its shortest bond (to Sb)", "isotope": "209Bi", "quadrupole_coupling_size_MHz": 61.9, "highest_NQR_line_MHz": 10.2}, "Bi2": {"Vzz_1e21_V_per_m2": -6.57, "asymmetry": 0.01, "Vzz_axis": "at 57° to its shortest bond (to Sb)", "isotope": "209Bi", "quadrupole_coupling_size_MHz": 67.0, "highest_NQR_line_MHz": 11.2}, "Sb1": {"Vzz_1e21_V_per_m2": -7.88, "asymmetry": 0.6, "isotope": "121Sb", "quadrupole_coupling_size_MHz": 103, "highest_NQR_line_MHz": 29.2}, "Sb2": {"Vzz_1e21_V_per_m2": -5.38, "asymmetry": 0.91, "isotope": "121Sb", "quadrupole_coupling_size_MHz": 70.7, "highest_NQR_line_MHz": 19.0}, "Sb3": {"Vzz_1e21_V_per_m2": -6.13, "asymmetry": 0.33, "isotope": "121Sb", "quadrupole_coupling_size_MHz": 80.5, "highest_NQR_line_MHz": 23.7}, "Sb4": {"Vzz_1e21_V_per_m2": -6.39, "asymmetry": 0.18, "isotope": "121Sb", "quadrupole_coupling_size_MHz": 83.9, "highest_NQR_line_MHz": 25.0}}}, "structure": {"cell": {"a": 8.156, "b": 4.403, "c": 10.844, "beta": 92.53}, "sites": [["Bi", "2a", 0, 0, 0], ["Bi", "2a", 0.3347, 0, 0.6608], ["Sb", "2a", 0.045, 0, 0.4813], ["Sb", "2a", 0.3762, 0, 0.1594], ["Sb", "2a", 0.6606, 0, 0.3296], ["Sb", "2a", 0.7119, 0, 0.82]], "relaxed_in": "r²SCAN+rVV10", "starting_structure": "a guess, made by putting other elements into another crystal's structure, and relaxing or resizing it with learned potentials"}, "ground_state": {"method": "r²SCAN+rVV10", "program": "dft", "energy_above_hull_meV_per_atom": 8, "magnetic_order": "none"}, "notes_on_the_results": {"notes": ["By Löwdin's projections, Bi1's p orbital along the axis of Vzz holds 1.03 electrons, and the two across it 0.98 each on average; Bi2's p orbital along the axis of Vzz holds 1.03 electrons, and the two across it 0.98 each on average. These counts move charge from anions to cations, so they compare only between sites with like neighbours, and to about 0.03 electron. In our tests an imbalance of under 0.2 electron followed the gradient poorly.", "At Sb1, Sb2, Sb3 and Sb4, a coarser mesh of k-points may change the gradient by up to a quarter, or by 0.04 × 10²¹ V/m² where it is small.", "Where the asymmetry is near 1, Vzz's sign and axis say little.", "The remaining notes are on the crystal's structure and ground state.", "The ground state's bands, in r²SCAN+rVV10, touch or overlap only slightly, and that functional can close a real gap."]}, "run_times": {"this_property": ["r²SCAN+rVV10 single point with electric field gradients, 2 runs (6 atoms, 800 eV cutoff): 66 s (960 k-points) and 2.3 min (2,304 k-points) on 16 vCPUs (AMD EPYC).", "r²SCAN+rVV10 single point (6 atoms, 484 k-points): 19 s on 16 vCPUs (AMD EPYC).", "Together these used 59 vCPU-minutes."]}}